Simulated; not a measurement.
{"formula": "SrHgO2", "space_group": "R-3m", "property": "lattice thermal conductivity", "of": {"temperature_K": 300}, "method": {"name": "the phonons' Boltzmann equation with three-phonon, four-phonon and isotope scattering, and wave-like tunnelling between branches, on forces from r²SCAN", "program": "The DFT code, phono3py 4.13 and FourPhonon 1.3, with our own scripts for the force constants", "known_error": "In our test of r²SCAN near 300 K on 44 crystals that are bonded in three dimensions, it lay typically 13% above single crystals' measured values and 50% above polycrystals', and one in ten was off by a factor of 2."}, "notes": ["The conductivity is a mean over directions, for the perfect lattice as it is at 0 K, whether or not that survives to this temperature.", "The force constants were fitted to the forces in 108 randomly displaced supercells, with Born charges found by perturbation theory with r²SCAN.", "The strongest bonds set the cubic forces' share, which says little of a loosely held atom.", "The carriers' medians are weighted by the heat that each mode carries, and that of the free path needn't be the product of the other two. These medians follow whichever modes still carry the heat, so more scattering can raise them.", "Branches are counted from the lowest at each wavevector.", "The phonons' mesh has 3,249 wavevectors, and a listed mode's share of the heat is that of all its equivalent wavevectors together. The modes nearest Γ also stand for the longer waves that the mesh misses, so their shares, and those of the lowest frequencies, depend on the mesh.", "Tunnelling between branches is in the conductivity, and is left out of the shares of the heat and of the medians.", "The grains' walls are taken to scatter every phonon. The values by axis within one grain include tunnelling.", "The crystal is taken as perfectly ordered, and any mixing of its elements on one kind of site, as in a solid solution, would usually lower the conductivity, and greatly if their masses differ widely.", "Wavevectors q are in the reciprocal axes of the conventional cell.", "The values leave out spin–orbit coupling.", "The remaining notes are on the crystal's structure and ground state.", "A measured crystal that otherwise matches it is reported with a distortion to a lower symmetry, which the calculated one lacks.", "The gap in r²SCAN is typically 20 to 30% too narrow, by our tests."], "caution": "Some of these results are doubtful; see the notes after them.", "values": {"conductivity_W_per_m_K": 12, "conductivity_by_axis_W_per_m_K": {"a": 9.8, "b": 9.8, "c": 16}, "isotopically_pure_conductivity_W_per_m_K": 12, "conductivity_in_100_nm_grains_W_per_m_K": 6.4, "conductivity_by_axis_within_one_100_nm_grain_W_per_m_K": {"a": 5.3, "b": 5.3, "c": 8.7}, "frequency_below_which_heat_is_carried_in_100_nm_grains_cm-1": {"50%": 54, "90%": 143}, "percent_of_heat_by_the_lowest_three_branches_in_100_nm_grains": 70, "lattice_thermal_diffusivity_mm2_per_s": 6.7, "isochoric_heat_capacity_MJ_per_m3_K": 1.76, "heat_carriers": {"median_free_path_nm": 76, "median_speed_km_per_s": 2.1, "median_lifetime_ps": 38, "percent_of_heat_capacity_that_carries_half_the_heat": 2.1}, "frequency_below_which_heat_is_carried_cm-1": {"50%": 38, "90%": 117}, "percent_of_heat_by_frequency_cm-1": {"0 to 20": 17, "20 to 40": 37, "40 to 60": 17, "60 to 80": 11, "80 to 100": 4, "100 to 120": 4, "120 to 140": 4, "140 to 160": 2, "over 160": 4}, "percent_of_heat_by_branch": {"1": 29, "2": 28, "3": 25, "4": 6, "5": 7, "6": 2, "7 to 12": 3}, "modes_that_carry_the_most_heat": [{"branch": 3, "at": "q = (1/19, 0, 0)", "equivalent_wavevectors": 6, "frequency_cm-1": 18, "speed_km_per_s": 3.2, "lifetime_ps": 280, "percent_of_heat": 4.0}, {"branch": 3, "at": "q = (1/19, 0, 1/3)", "equivalent_wavevectors": 6, "frequency_cm-1": 33, "speed_km_per_s": 5.0, "lifetime_ps": 67, "percent_of_heat": 2.2}, {"branch": 2, "at": "q = (1/19, 0, 0)", "equivalent_wavevectors": 6, "frequency_cm-1": 10, "speed_km_per_s": 1.8, "lifetime_ps": 500, "percent_of_heat": 2.2}, {"branch": 2, "at": "q = (1/19, 1/19, 1/3)", "equivalent_wavevectors": 12, "frequency_cm-1": 23, "speed_km_per_s": 2.2, "lifetime_ps": 210, "percent_of_heat": 2.1}, {"branch": 3, "at": "q = (0, 1/19, 1/3)", "equivalent_wavevectors": 6, "frequency_cm-1": 33, "speed_km_per_s": 4.9, "lifetime_ps": 64, "percent_of_heat": 2.1}, {"branch": 2, "at": "q = (0, 2/19, 1/3)", "equivalent_wavevectors": 6, "frequency_cm-1": 24, "speed_km_per_s": 2.6, "lifetime_ps": 210, "percent_of_heat": 1.4}, {"branch": 3, "at": "q = (1/19, 1/19, 1/3)", "equivalent_wavevectors": 12, "frequency_cm-1": 38, "speed_km_per_s": 4.0, "lifetime_ps": 41, "percent_of_heat": 1.4}, {"branch": 2, "at": "q = (1/19, 0, 1/3)", "equivalent_wavevectors": 6, "frequency_cm-1": 17, "speed_km_per_s": 2.4, "lifetime_ps": 170, "percent_of_heat": 1.3}], "heat_capacity_weighted_anharmonic_linewidth_percent_of_frequency": 2.3, "cubic_forces_at_classical_thermal_displacements_percent_of_harmonic": 20, "four_phonon_percent_of_heat_carrying_phonons_scattering": 9, "tunnelling_percent_of_conductivity": 1}, "structure": {"cell": {"a": 3.834, "c": 19.059}, "sites": [["Sr", "3a", 0, 0, 0], ["Hg", "3b", 0, 0, 0.5], ["O", "6c", 0, 0, 0.3969]], "relaxed_in": "r²SCAN", "starting_structure": "a measured one from the Crystallography Open Database"}, "ground_state": {"method": "r²SCAN", "program": "dft", "energy_above_hull_meV_per_atom": 0, "magnetic_order": "none"}, "notes_on_the_results": {"notes": ["The conductivity would be 11% higher without four-phonon scattering, and 3% lower in the relaxation-time approximation.", "Our own correction for the longest sound waves, which phono3py's mesh samples poorly, gives 8% of the conductivity.", "By the fitted force constants, the lowest optical mode at Γ is 94 cm⁻¹, moving the atoms mostly perpendicular to c, with 60% of its kinetic energy on Sr and 36% on Hg; and the lowest mode of the waves that double the cell, at q = (0, 0, 3/2), is 22 cm⁻¹, moving the atoms mostly perpendicular to c, with 72% of its kinetic energy on Sr and 28% on O. Under 40 cm⁻¹ the fit can be off by tens of cm⁻¹, and can hide a weak instability. A mode can be low because its atoms are heavy, so these shares needn't show which atom is held most loosely.", "A separate calculation of its harmonic spectrum, by frozen waves, found no imaginary mode at its own wavevectors.", "The remaining notes are on the crystal's structure and ground state.", "The crystal's relaxation began in space group P3_221 with 12 atoms in the primitive cell, and ended within 0.03 Å of the higher symmetry of space group R-3m."]}, "run_times": {"this_property": ["Drawing of randomly displaced supercells: 1 s on 4 vCPUs (Intel Xeon).", "r²SCAN single point, 112 runs: from 6 s (16 atoms, 2×2×2 k-mesh) to 35 s (32 atoms, 12 k-points) on 4 vCPUs (AMD EPYC), summing to 26 min.", "r²SCAN DFPT permittivity and Born charges with their ground state (4 atoms, 108 k-points, further k-points of its own for the field's response): 15 s on 4 vCPUs (AMD EPYC).", "phono3py and FourPhonon, phonon Boltzmann transport with three-phonon scattering and randomly sampled four-phonon processes, after a fit of force constants to given forces (4 atoms, 3,249 three-phonon q-points): 2.5 min on 16 vCPUs (AMD EPYC).", "Together these used 2.4 vCPU-hours."]}}